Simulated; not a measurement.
{"formula": "Ba2MgRh4Sb3", "space_group": "P-4m2", "property": "Bader charges", "method": {"name": "r²SCAN, with Bader's analysis of the density", "program": "our DFT code", "known_error": "In our tests on over 100 crystals, our DFT code's and VASP's mean charges of an element differed by 0.01 e in the median, and by about 0.3 e at most, in perchlorates, where our DFT code's match a calculation with all the electrons."}, "notes": ["Sites are numbered by element in the order of the structure's list, and are given only where an element's atoms differ by 0.05 e or more.", "A Bader charge is not an oxidation state: in a salt it's usually smaller, and in an alloy it also counts how the atoms share the space.", "Our own script averages the atoms' charges, and gives any maximum of the density on a bond between two like atoms of a non-metal or metalloid to those atoms.", "Electrons between the atoms, as in an electride, count as an atom's unless the density has a maximum there.", "The values leave out spin–orbit coupling.", "The remaining notes are on the crystal's structure and ground state.", "The magnetic orders were compared without spin–orbit coupling, which is strong on Rh, and can change which is lowest."], "caution": "The crystal's structure or ground state is in some doubt; see the notes after the results.", "structure": {"cell": {"a": 4.556, "c": 10.964}, "sites": [["Ba", "2g", 0, 0.5, 0.2497], ["Mg", "1a", 0, 0, 0], ["Rh", "1c", 0.5, 0.5, 0.5], ["Rh", "1d", 0, 0, 0.5], ["Rh", "2g", 0, 0.5, 0.8714], ["Sb", "1b", 0.5, 0.5, 0], ["Sb", "2g", 0, 0.5, 0.6252]], "relaxed_in": "r²SCAN", "starting_structure": "a calculated one from the Alexandria database"}, "values": {"mean_charges_e": {"Ba": 1.24, "Mg": 1.5, "Rh": -0.92, "Sb": -0.1}, "charges_of_unlike_sites_e": {"Rh1": -0.55, "Rh2": -0.56, "Rh3": -1.29, "Sb1": -0.29, "Sb2": 0.0}, "mean_basin_volumes_Å3": {"Ba": 24.9, "Mg": 7.0, "Rh": 24.2, "Sb": 24.7}}, "ground_state": {"method": "r²SCAN", "program": "our DFT code", "energy_above_hull_meV_per_atom": 79, "magnetic_order": "ferromagnetic", "kind_of_order_is_decided_in_this_method": false}, "notes_on_the_results": {"notes": ["The remaining notes are on the crystal's structure and ground state.", "The magnetic order is undecided, since the lowest states are too close to rank with confidence. DFT often gives a metal weak moments that the real one lacks, so this one's may not be real."]}, "run_times": {"this_property": ["Our DFT code, r²SCAN single point with Bader charges (10 atoms, 512 k-points, spin-polarised): 48 s on 16 vCPUs (AMD EPYC)."]}}